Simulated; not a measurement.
{"formula": "MgAl2O4", "space_group": "Fd-3m", "property": "a dopant's or impurity's charge states, levels and formation energy", "of": {"defect": "interstitial B"}, "series": ["Guests between the atoms in MgAl2O4 (Fd-3m)", "B between the atoms in different crystals"], "results": {"r²SCAN": {"method": {"name": "r²SCAN supercell at one k-point, searched from several starting structures in PBEsol, corrected for its size, and set against HSE06's band edges, with the energies of the states that are stable or nearly so from a larger supercell of 182 atoms", "program": "VASP 6.6.1 for the supercells and the alignment of the band edges, and our DFT code for the host's permittivities, gap in HSE06 and competing phases, with our own scripts for the search, the relaxations and the size correction", "known_error": "As it's run here, against 10 measured levels of interstitials (all in Si or Ge), this method was 0.08 eV off on average, or 7% of the gap (18% at worst), where guessing mid-gap is 27% off. Any that it didn't find in the gap (2) count as at its edge. That passed our mark. The tests of the method as it's run here weren't blind: the calculation, and our rules for which values count, were refined after results on those cases had been seen, though nothing was fitted to them. Formation energies were checked only for 8 interstitial 3d metals in Si, and were 0.43 eV (16%) from measured ones on average, and mostly too low.", "formation_energies": "They are VASP's, all lowered by 0.18 eV, which is our DFT code's difference from it on single points at a charge of +3, each with its own elements. That is because VASP's PAW files here are lighter. At a charge of −1 the shifted energy still lies about 0.14 eV below our DFT code's."}, "values": {"host_band_gap_in_HSE06_eV": 7.18, "stable_charges": [3, 1, 0, -1, -2], "further_charges_may_be_stable": true, "transition_levels": [{"charges": "+3/+1", "above_valence_band_eV": 4.45, "below_conduction_band_eV": 2.73}, {"charges": "+1/0", "above_valence_band_eV": 5.28, "below_conduction_band_eV": 1.91}, {"charges": "0/-1", "above_valence_band_eV": 5.85, "below_conduction_band_eV": 1.33}, {"charges": "-1/-2", "above_valence_band_eV": 6.95, "below_conduction_band_eV": 0.23}], "formation_energy_with_fermi_level_at_valence_band_top_eV": {"+3": -7.04, "+2": -2.51, "+1": 1.86, "0": 7.14, "-1": 12.99, "-2": 19.94, "-3": 27.3}, "formation_energy_with_fermi_level_in_mid_gap_eV": 3.73, "growth_for_these_energies": {"favours_the_defect": "most", "chemical_potentials_from_elements_at_0_K_eV": {"B": -0.02}, "in_equilibrium_with": ["solid MgB₇ from the Materials Project", "solid B₆O from the Materials Project", "solid Al₂O₃ from the Materials Project"]}, "unpaired_electrons": {"+3": 0, "+1": 0, "0": 1, "-1": 2, "-2": 1}}, "bader_charges": {"method": "Bader's partition of r²SCAN's density in our DFT code, on VASP's structures and spins, in units of e. They are usually much smaller than formal charges.", "by_the_cell's_charge": {"+3": {"guest": 2.41, "nearest_neighbours": [{"element": "O", "count": 3, "mean_charge": -1.71, "in_the_perfect_crystal": -1.73}]}, "+1": {"guest": 0.68, "nearest_neighbours": [{"element": "O", "count": 1, "mean_charge": -1.65, "in_the_perfect_crystal": -1.73}]}, "0": {"guest": 0.0, "nearest_neighbours": [{"element": "O", "count": 1, "mean_charge": -1.71, "in_the_perfect_crystal": -1.73}]}, "−1": {"guest": -0.7, "nearest_neighbours": [{"element": "O", "count": 1, "mean_charge": -1.71, "in_the_perfect_crystal": -1.73}]}, "−2": {"guest": -1.44, "nearest_neighbours": [{"element": "O", "count": 1, "mean_charge": -1.7, "in_the_perfect_crystal": -1.73}]}}}, "second_code": {"method": "Our DFT code repeated the stable states in r²SCAN as single points on VASP's structures and spins, with its own PAW files and its own energies of the elements. It then searched each for a lower electronic state, with the spin free and the atoms held. The structures, the band edges, any change in a larger supercell and any hydrogen-like estimate are taken from the first calculation, so those aren't checked.", "levels_above_valence_band": {"(+3/+1)": {"VASP_eV": 4.45, "dft_eV": 4.5, "difference_as_percent_of_the_gap": 0.7}, "(+1/0)": {"VASP_eV": 5.28, "dft_eV": 5.3, "difference_as_percent_of_the_gap": 0.4}, "(0/−1)": {"VASP_eV": 5.85, "dft_eV": 5.85, "difference_as_percent_of_the_gap": 0.1}, "(−1/−2)": {"VASP_eV": 6.95, "dft_eV": 6.93, "difference_as_percent_of_the_gap": -0.3}}, "formation_energy_from_the_elements_in_mid_gap": {"VASP_eV": 3.89, "dft_eV": 3.71, "difference_as_percent": -4.6}, "search_by_charge": {"+3": "It found no state more than 0.05 eV lower.", "+1": "It found no state more than 0.05 eV lower.", "0": "It found no state more than 0.05 eV lower.", "−1": "It found no state more than 0.05 eV lower.", "−2": "It found no state more than 0.05 eV lower."}}, "g0w0": {"method": "Our DFT code ran G₀W₀ from r²SCAN, without spin–orbit coupling, on the host's own cell, with a k-mesh of 3×3×3, and on the defect's closed shells, with the supercell's 84 sites and one k-point. A closed shell's quasiparticle gives the level with the atoms held, and our own code corrects that for the cell's size, taking its charge as a point. VASP's energy of the relaxation that follows is added where an electron leaves, and subtracted where one arrives. A level that takes several electrons at once is the mean of its steps. These levels weren't converged in the cell's size or checked against measurements, and a d or f level can depend strongly on the functional from which G₀W₀ starts.", "host's_gap_eV": 8.76, "levels": {"(+3/+1)": {"r²SCAN's_level_as_percent_of_HSE06's_gap": 62, "G₀W₀'s_level_above_its_valence_band_eV": 5.12, "as_percent_of_its_gap": 58, "steps": [{"from_charge": 3, "to_charge": 2, "G₀W₀'s_level_with_the_atoms_held_eV": 7.75, "r²SCAN's_relaxation_energy_eV": 2.26, "change_in_a_larger_supercell_eV": 0.11}, {"from_charge": 1, "to_charge": 2, "G₀W₀'s_level_with_the_atoms_held_eV": 0.51, "r²SCAN's_relaxation_energy_eV": 4.23, "change_in_a_larger_supercell_eV": -0.08}]}, "(+1/0)": {"r²SCAN's_level_as_percent_of_HSE06's_gap": 73, "G₀W₀'s_level_above_its_valence_band_eV": 6.15, "as_percent_of_its_gap": 70, "steps": [{"from_charge": 1, "to_charge": 0, "G₀W₀'s_level_with_the_atoms_held_eV": 7.98, "r²SCAN's_relaxation_energy_eV": 1.93, "change_in_a_larger_supercell_eV": 0.1}]}}}}, "HSE06": {"method": {"name": "HSE06 supercell at one k-point, with the atoms relaxed from where r²SCAN left them after a search in PBEsol, and corrected for its size, with r²SCAN's changes of energy in a larger supercell of 182 atoms", "program": "Our DFT code, after the semilocal runs in VASP 6.6.1, with our own scripts for the search, the relaxations and the size correction", "known_error": "As it's run here, against 9 measured levels of interstitials (all in Si or Ge), this method was 0.13 eV off on average, or 12% of the gap (28% at worst), where guessing mid-gap is 26% off. Any that it didn't find in the gap (2) count as at its edge. That missed our pass mark, since it lacked over a fifth of the levels. It gave no value for 1 more. The tests of the method as it's run here weren't blind: the calculation, and our rules for which values count, were refined after results on those cases had been seen, though nothing was fitted to them."}, "values": {"host_band_gap_eV": 7.18, "stable_charges": [3, 1, 0, -1, -2, -3], "transition_levels": [{"charges": "+3/+1", "above_valence_band_eV": 4.52, "below_conduction_band_eV": 2.67}, {"charges": "+1/0", "above_valence_band_eV": 5.28, "below_conduction_band_eV": 1.91}, {"charges": "0/-1", "above_valence_band_eV": 5.83, "below_conduction_band_eV": 1.36}, {"charges": "-1/-2", "above_valence_band_eV": 6.81, "below_conduction_band_eV": 0.37}, {"charges": "-2/-3", "above_valence_band_eV": 7.18, "below_conduction_band_eV": 0.0}]}}, "DD-RSH-CAM": {"method": {"name": "DD-RSH-CAM supercell at one k-point, with the atoms relaxed from where r²SCAN left them after a search in PBEsol, and corrected for its size, with r²SCAN's changes of energy in a larger supercell of 182 atoms", "program": "Our DFT code, after the semilocal runs in VASP 6.6.1, with our own scripts for the search, the relaxations and the size correction", "known_error": "As it's run here, against 9 measured levels of interstitials (all in Si or Ge), this method was 0.23 eV off on average, or 20% of the gap (54% at worst), and mostly too high, where guessing mid-gap is 26% off. Any that it didn't find in the gap (2) count as at its edge. That missed our pass mark, since it lacked over a fifth of the levels. It gave no value for 1 more. The tests of the method as it's run here weren't blind: the calculation, and our rules for which values count, were refined after results on those cases had been seen, though nothing was fitted to them."}, "values": {"host_band_gap_eV": 9.23, "stable_charges": [3, 1, 0, -1, -2, -3], "further_charges_may_be_stable": true, "transition_levels": [{"charges": "+3/+1", "above_valence_band_eV": 6.09, "below_conduction_band_eV": 3.15}, {"charges": "+1/0", "above_valence_band_eV": 6.71, "below_conduction_band_eV": 2.52}, {"charges": "0/-1", "above_valence_band_eV": 7.28, "below_conduction_band_eV": 1.95}, {"charges": "-1/-2", "above_valence_band_eV": 8.37, "below_conduction_band_eV": 0.87}, {"charges": "-2/-3", "above_valence_band_eV": 8.65, "below_conduction_band_eV": 0.59}]}}}, "agreement": "The functionals r²SCAN, HSE06 and DD-RSH-CAM agree that this defect can turn positive (a donor level) or negative (an acceptor level), but not on its charges: in r²SCAN it is stable at a charge of +3, +1, 0, −1 and −2; in HSE06 and DD-RSH-CAM at +3, +1, 0, −1, −2 and −3. A level counts here however deep it is, and needn't dope the crystal. Further charges may be stable in r²SCAN and DD-RSH-CAM. Of the levels that can be compared, (−1/−2) differs most: r²SCAN, HSE06 and DD-RSH-CAM put it 97%, 95% and 91% of the way up their gaps, and differ by 6% of the gap. These results aren't independent: the hybrids start from r²SCAN's structures and spins, or from each other's, and try no other charge, and r²SCAN takes HSE06's band edges.", "formation_energy_from_the_elements_in_mid_gap": {"about": "The guest comes from its element at 0 K, and any atom that it replaces returns to its own, so no compound limits their chemical potentials. The Fermi level is in the middle of HSE06's gap, and each method has its own lowest charge there. The elements have r²SCAN's structures and magnetic orders in each method, but for weak moments and moves worth under 0.05 eV, and any change that r²SCAN found in a larger supercell is added in each. Unless it's noted otherwise, the r²SCAN and rev-vdW-DF2 values are VASP's, shifted by our DFT code's difference from it on single points in r²SCAN. The HSE06 value comes from the same code and supercells as its levels, with no dispersion forces. The rev-vdW-DF2 value comes from single points in VASP on r²SCAN's structures and spins, at each charge within 0.5 eV of the lowest in r²SCAN. HSE06's and rev-vdW-DF2's formation energies haven't been checked against measurements.", "r²SCAN": {"program": "VASP, shifted towards our DFT code", "charge": 3, "energy_eV": 3.71}, "HSE06": {"program": "our DFT code", "charge": 3, "energy_eV": 3.73, "by_charge_with_fermi_level_at_valence_band_top_eV": {"+3": -7.04, "+1": 1.99, "0": 7.26, "−1": 13.09, "−2": 19.9, "−3": 27.08}}, "rev-vdW-DF2": {"program": "VASP, shifted towards our DFT code", "charge": 3, "energy_eV": 3.78}, "agreement": {"on_the_sign": "they agree", "spread_eV": 0.07, "spread_as_percent_of_the_mean_size": 2}}, "explaining_quantities": {"about": "These are for the first supercell, and the charges that came out stable, except those whose energy is only an estimate. Each functional relaxes from the last one's structure, and stops once it's predicted to gain under 8 meV more (16 in r²SCAN, after its first step), so distances may be a few hundredths of an Å off its own minimum, or still the last one's. One k-point can split bonds that should be equal, by as much as 6% for a soft centre in a narrow gap, and so a splitting of that size doesn't show a real distortion. A guest's move off its site may be false too. Orbitals are Kohn–Sham ones at the supercell's one k-point, which misses the band edges, and count from that functional's own valence-band top with no correction for the cell's charge, so they aren't transition levels. The nearest atoms needn't all be bonded.", "host_band_edges_on_r²SCAN's_structure_with_the_mean_potentials_aligned": {"r²SCAN": {"valence_band_top_eV": 0.0, "conduction_band_bottom_eV": 6.2}, "HSE06": {"valence_band_top_eV": -0.86, "conduction_band_bottom_eV": 6.32}}, "host_static_permittivity_in_r²SCAN_principal_values": [8.0, 8.0, 8.0], "r²SCAN": {"moments_and_shares": "within VASP's atomic spheres", "by_charge": {"+3": {"nearest_atoms_Å": {"O": [1.37, 1.39, 1.44], "Al": [2.29]}, "largest_move_of_a_host_atom_Å": 1.2, "the_cell's_moment_μB": 0, "highest_filled_orbital": {"eV": -0.07, "percent_on_the_guest": 0}, "lowest_empty_orbital": {"eV": 6.45, "percent_on_the_guest": 33}}, "+1": {"nearest_atoms_Å": {"O": [1.22], "Al": [2.03, 2.47], "Mg": [2.46]}, "largest_move_of_a_host_atom_Å": 1.13, "the_cell's_moment_μB": 0, "highest_filled_orbital": {"eV": 0.7, "percent_on_the_guest": 32}, "lowest_empty_orbital": {"eV": 5.56, "percent_on_the_guest": 46}}, "0": {"no_atom_moved_in_this_functional": true, "nearest_atoms_Å": {"O": [1.32], "Al": [2.04, 2.32], "Mg": [2.18]}, "largest_move_of_a_host_atom_Å": 0.92, "the_cell's_moment_μB": 1, "moment_on_the_guest_μB": 0.33, "highest_filled_orbital": {"eV": 3.92, "percent_on_the_guest": 48}, "lowest_empty_orbital": {"eV": 5.67, "percent_on_the_guest": 45}}, "-1": {"no_atom_moved_in_this_functional": true, "nearest_atoms_Å": {"O": [1.4], "Al": [2.02, 2.09], "Mg": [2.14]}, "largest_move_of_a_host_atom_Å": 1.15, "the_cell's_moment_μB": 2, "moment_on_the_guest_μB": 0.58, "highest_filled_orbital": {"eV": 4.3, "percent_on_the_guest": 41}, "lowest_empty_orbital": {"eV": 6.3, "percent_on_the_guest": 37}}, "-2": {"nearest_atoms_Å": {"O": [1.47], "Al": [2.0, 2.03], "Mg": [2.07]}, "largest_move_of_a_host_atom_Å": 1.38, "the_cell's_moment_μB": 1, "moment_on_the_guest_μB": 0.32, "highest_filled_orbital": {"eV": 4.65, "percent_on_the_guest": 40}, "lowest_empty_orbital": {"eV": 6.15, "percent_on_the_guest": 41}}}}, "HSE06": {"moments_and_shares": "Hirshfeld's and Voronoi's, in our DFT code", "by_charge": {"+3": {"nearest_atoms_Å": {"O": [1.36, 1.38, 1.42], "Al": [2.28]}, "largest_move_of_a_host_atom_Å": 1.18, "the_cell's_moment_μB": 0, "highest_filled_orbital": {"eV": -0.08, "percent_on_the_guest": 0}, "lowest_empty_orbital": {"eV": 7.52, "percent_on_the_guest": 16}}, "+1": {"nearest_atoms_Å": {"O": [1.22], "Al": [2.04, 2.47], "Mg": [2.46]}, "largest_move_of_a_host_atom_Å": 1.12, "the_cell's_moment_μB": 0, "highest_filled_orbital": {"eV": 0.87, "percent_on_the_guest": 37}, "lowest_empty_orbital": {"eV": 6.79, "percent_on_the_guest": 46}}, "0": {"nearest_atoms_Å": {"O": [1.31], "Al": [2.04, 2.34], "Mg": [2.18]}, "largest_move_of_a_host_atom_Å": 0.91, "the_cell's_moment_μB": 1, "moment_on_the_guest_μB": 0.43, "highest_filled_orbital": {"eV": 4.3, "percent_on_the_guest": 49}, "lowest_empty_orbital": {"eV": 6.92, "percent_on_the_guest": 44}}, "-1": {"nearest_atoms_Å": {"O": [1.39], "Al": [2.02, 2.09], "Mg": [2.14]}, "largest_move_of_a_host_atom_Å": 1.14, "the_cell's_moment_μB": 2, "moment_on_the_guest_μB": 0.79, "highest_filled_orbital": {"eV": 4.62, "percent_on_the_guest": 44}, "lowest_empty_orbital": {"eV": 7.36, "percent_on_the_guest": 38}}, "-2": {"nearest_atoms_Å": {"O": [1.47], "Al": [2.01, 2.03], "Mg": [2.08]}, "largest_move_of_a_host_atom_Å": 1.37, "the_cell's_moment_μB": 1, "moment_on_the_guest_μB": 0.4, "highest_filled_orbital": {"eV": 4.93, "percent_on_the_guest": 41}, "lowest_empty_orbital": {"eV": 7.13, "percent_on_the_guest": 39}}, "-3": {"nearest_atoms_Å": {"O": [1.58], "Al": [2.0, 2.04], "Mg": [2.03]}, "largest_move_of_a_host_atom_Å": 1.63, "the_cell's_moment_μB": 0, "highest_filled_orbital": {"eV": 5.06, "percent_on_the_guest": 44}, "lowest_empty_orbital": {"eV": 8.11, "percent_on_the_guest": 2}}}}, "DD-RSH-CAM": {"moments_and_shares": "Hirshfeld's and Voronoi's, in our DFT code", "by_charge": {"+3": {"nearest_atoms_Å": {"O": [1.35, 1.36, 1.4], "Al": [2.27]}, "largest_move_of_a_host_atom_Å": 1.16, "the_cell's_moment_μB": 0, "highest_filled_orbital": {"eV": -0.08, "percent_on_the_guest": 0}, "lowest_empty_orbital": {"eV": 9.72, "percent_on_the_guest": 4}}, "+1": {"nearest_atoms_Å": {"O": [1.2], "Al": [2.04, 2.48], "Mg": [2.44]}, "largest_move_of_a_host_atom_Å": 1.09, "the_cell's_moment_μB": 0, "highest_filled_orbital": {"eV": 1.09, "percent_on_the_guest": 41}, "lowest_empty_orbital": {"eV": 9.14, "percent_on_the_guest": 45}}, "0": {"nearest_atoms_Å": {"O": [1.29], "Al": [2.03, 2.37], "Mg": [2.16]}, "largest_move_of_a_host_atom_Å": 0.88, "the_cell's_moment_μB": 1, "moment_on_the_guest_μB": 0.43, "highest_filled_orbital": {"eV": 4.75, "percent_on_the_guest": 49}, "lowest_empty_orbital": {"eV": 9.27, "percent_on_the_guest": 43}}, "-1": {"nearest_atoms_Å": {"O": [1.37], "Al": [2.02, 2.1], "Mg": [2.12]}, "largest_move_of_a_host_atom_Å": 1.12, "the_cell's_moment_μB": 2, "moment_on_the_guest_μB": 0.79, "highest_filled_orbital": {"eV": 5.08, "percent_on_the_guest": 46}, "lowest_empty_orbital": {"eV": 9.69, "percent_on_the_guest": 37}}, "-2": {"nearest_atoms_Å": {"O": [1.46], "Al": [2.02, 2.03], "Mg": [2.08]}, "largest_move_of_a_host_atom_Å": 1.36, "the_cell's_moment_μB": 1, "moment_on_the_guest_μB": 0.41, "highest_filled_orbital": {"eV": 5.61, "percent_on_the_guest": 42}, "lowest_empty_orbital": {"eV": 9.46, "percent_on_the_guest": 37}}, "-3": {"nearest_atoms_Å": {"O": [1.57], "Al": [2.02, 2.05], "Mg": [2.04]}, "largest_move_of_a_host_atom_Å": 1.63, "the_cell's_moment_μB": 0, "highest_filled_orbital": {"eV": 5.68, "percent_on_the_guest": 45}, "lowest_empty_orbital": {"eV": 10.22, "percent_on_the_guest": 2}}}}}, "structure": {"host": {"relaxed_in": "r²SCAN", "relaxed_by": "our DFT code", "origin_choice": 2, "cell": {"a": 8.085}, "sites": [["Mg", "8a", 0.125, 0.125, 0.125], ["Al", "16d", 0.5, 0.5, 0.5], ["O", "32e", 0.2636, 0.2636, 0.2636]], "starting_structure": "a measured one from the Crystallography Open Database"}, "defect_in_r²SCAN": {"supercell_vectors_Å": [[-8.085, -4.042, 4.042], [-4.042, 4.042, 8.085], [-4.042, 8.085, -4.042]], "the_16_nearest_atoms_from_the_guest_by_charge_Å": {"+3": [["O", 1.14, 0.64, -0.4], ["O", -0.64, -1.16, -0.42], ["O", -0.55, 0.49, 1.23], ["Al", 1.4, 0.7, 1.68], ["Al", -0.77, -1.47, 1.67], ["O", 1.15, -1.23, 1.67], ["Mg", -0.35, -0.97, -2.35], ["Mg", -1.91, 1.77, 0.45], ["O", -0.92, 0.81, -2.65], ["O", -0.7, 2.78, -0.62], ["Al", 1.18, 2.69, -0.54], ["O", -2.93, 0.54, -0.6], ["Al", -2.88, -1.32, -0.48], ["O", 1.37, 2.55, 1.38], ["O", -2.6, -1.45, 1.39], ["Mg", 2.26, -2.36, 0.48]], "+1": [["O", -1.19, 0.25, 0.19], ["Al", 2.01, 0.25, 0.23], ["Mg", -1.77, -1.18, -1.24], ["Al", -0.24, 2.45, 0.2], ["Al", -0.21, 0.27, 2.46], ["O", -0.07, -1.84, -1.86], ["O", 2.03, 0.15, -1.69], ["O", 2.05, -1.69, 0.14], ["O", 1.67, 0.38, 2.13], ["O", 1.66, 2.17, 0.33], ["O", -0.29, -1.61, 2.38], ["O", -0.31, 2.39, -1.68], ["O", -0.14, 2.11, 2.06], ["O", -2.36, -1.95, 0.39], ["Mg", 0.8, -2.74, 1.2], ["Al", 1.87, -1.76, -1.76]], "0": [["O", 0.0, 0.86, 1.0], ["Al", -0.06, 0.52, -1.97], ["Mg", 1.31, -0.72, 1.59], ["Al", -2.23, 0.6, 0.2], ["O", 0.13, -1.44, -2.13], ["Mg", -0.92, -2.3, -0.74], ["O", -2.23, -1.3, 0.33], ["Al", 0.01, 2.67, 0.32], ["O", 2.18, -1.57, 0.08], ["O", -2.0, 0.72, -1.71], ["O", 1.9, 0.44, -1.99], ["O", -0.17, -1.58, 2.41], ["O", -0.11, 2.45, -1.61], ["Al", 2.01, -1.45, -1.87], ["O", -1.9, 2.46, 0.15], ["O", -2.26, 0.47, 2.12]], "-1": [["O", 0.18, 0.79, 1.14], ["Al", 0.1, 0.37, -1.98], ["Al", -2.06, 0.34, 0.08], ["Mg", 1.39, -0.8, 1.42], ["Al", 0.14, 2.46, 0.27], ["Mg", -0.79, -2.42, -0.78], ["O", 0.27, -1.58, -2.16], ["O", -1.88, 0.57, -1.87], ["O", -2.2, -1.6, 0.27], ["O", 0.02, 2.31, -1.71], ["O", -1.77, 2.28, 0.06], ["O", 2.32, -1.75, 0.02], ["O", -0.03, -1.76, 2.32], ["O", 2.07, 0.26, -2.11], ["O", -2.15, 0.25, 2.04], ["O", 2.04, 2.58, 0.31]], "-2": [["O", -0.16, 0.8, -1.23], ["Al", -0.11, 0.17, 1.99], ["Al", 2.03, 0.04, -0.05], ["Mg", -1.24, -1.01, -1.32], ["Al", -0.15, 2.1, 0.06], ["O", 1.88, 0.29, 1.92], ["O", 1.81, 2.05, 0.05], ["O", -0.23, -1.79, 2.16], ["Mg", 0.83, -2.64, 0.79], ["O", 0.05, 2.19, 1.94], ["O", 2.28, -1.87, -0.24], ["O", 2.17, -0.01, -2.04], ["O", -2.08, 0.01, 2.17], ["O", -2.25, -2.0, 0.01], ["O", 0.07, -2.04, -2.27], ["O", -2.05, 2.33, -0.3]]}}}, "notes": {"on all the methods": ["Charges from +3 to −3 were calculated, in a supercell of 84 atoms whose images lie 9.9 Å apart. There, at one mean-value k-point, away from Γ, VASP relaxed 134 defect structures with PBEsol, and then, with r²SCAN, the best at each charge that the defect held. A relaxation stops, often at its first step in the second functional, once it is predicted to gain under 4 meV more in the first or 8 meV in the second (16 after its first step), and that gain is counted. One that runs out of steps may have up to 50 meV left. The size correction (after Kumagai and Oba) uses a static permittivity of 8.0. Of the structures in PBEsol, 84 began from random places, at charges of +3, +2, +1, 0, −1, −2 and −3. Where PBEsol left other forms near the best there, the lowest few were relaxed in r²SCAN too. Last, twelve in PBEsol began from the best structure of a nearby charge. That stage, with its finds carried to nearby charges, lowered the first supercell's own state by 0.21 eV at +3 and 0.42 eV at +2.", "Only its likeliest places and some random ones were calculated, so a lower one may have been missed.", "A guest that takes a host atom's site, and leaves that atom between the others, can count as this defect too, but the search often misses such forms. The values aren't compared with those of the two as separate defects, which may cost less.", "Only the nearest neighbours are listed, so longer bonds may be left out.", "Every value leaves out spin–orbit coupling, which in r²SCAN hardly changes the host's gap.", "The host was relaxed with its symmetry kept. On a coarser k-mesh that both codes took, VASP's gap with the supercell's PAW files differs from our DFT code's in HSE06 by −0.018 eV (−0.3%), and in DD-RSH-CAM by −0.079 eV (−0.9%). The conduction-band bottom is set by our DFT code's gap, so depths below it from VASP's cells would change by as much against VASP's own.", "DD-RSH-CAM's share of exact exchange comes from the electronic permittivity in r²SCAN, and wasn't made self-consistent. Fitted to the screening in the random-phase approximation on r²SCAN's bands, its inverse range is 1.50 Å⁻¹.", "The search can still miss a lower structure. In 91 settled defects of a random sample, twelve further random starting structures at each charge that they held lowered the least energy at some Fermi level by over 0.1 eV in 11, in r²SCAN's first supercell. The median of those falls was 0.4 eV (17% of the gap), and the largest 1.9 eV. Counting unstable charges too, 27 of 424 states fell by over 0.1 eV. This record's values include no such further random structures.", "At a charge of +3 and +2, the stage with random starts replaced the search's earlier state, for a gain of under 0.5 eV. That earlier state didn't go on to any larger supercell or hybrid, where it could be the lower. ", "To scale any error here, 0.1 eV is 1.4% of this crystal's gap in HSE06. The tests and other runs of ours that the methods' notes cite mostly used earlier builds of the programs."], "on r²SCAN": ["Aligned by the mean electrostatic potential, HSE06's valence-band top lies 0.86 eV below r²SCAN's, and its conduction-band bottom 0.11 eV above r²SCAN's, whose gap is 6.20 eV with the supercell's settings. Unless it is said below, a deep level stays put while those edges move, so its depth changes by that edge's shift.", "With r²SCAN, VASP also relaxed the states that are stable or nearly so in a larger supercell, of 182 atoms whose images lie 12.8 Å apart, and corrected them likewise. That changed their energies by −0.11 eV at +3, 0.00 eV at +2, −0.07 eV at +1, +0.02 eV at 0, −0.02 eV at −1, −0.03 eV at −2 and +0.11 eV at −3. The results include those changes, while the structures and the relaxation that follows a capture are the first cell's. Any other charge takes the change of the nearest one that was repeated. Counting from the valence-band top, the first cell alone gave (+3/+2) at 4.42 eV; (+2/+1) at 4.45 eV; (+1/0) at 5.18 eV; (0/−1) at 5.90 eV; (−1/−2) at 6.96 eV. A still larger cell might move the formation energy by up to as much again, either way.", "The level (+3/+1) takes more than one electron at once, but there the charge +2 lies 0.08 eV higher, so near that a negative U isn't shown.", "At a charge of +3, it has 3 O at 1.37 to 1.44 Å, and one Mg atom has moved 1.2 Å away from it. At a charge of +1, it has 1 O at 1.22 Å, and one O atom has moved 1.1 Å away from it. At a charge of 0, with one unpaired electron and 56% of the atoms' spin on one B, it has 1 O at 1.32 Å, and one O atom has moved 0.9 Å away from it. At a charge of −1, with two unpaired electrons and 50% of the atoms' spin on one B, it has 1 O at 1.40 Å, and one O atom has moved 1.2 Å away from it. At a charge of −2, with one unpaired electron and 51% of the atoms' spin on one B, it has 1 O at 1.47 Å, and one O atom has moved 1.4 Å away from it.", "From its element at 0 K, whatever else that would form, it costs 0.02 eV less.", "At a charge of +1 the defect can capture a hole from the valence-band top, which frees 4.37 eV. Its luminescence isn't settled, since in one parabola the forces would account for under half of the relaxation within the cell (as where a bond forms or breaks, or more rarely where one k-point sets the two states' unlike orientations apart in energy). The atoms then move, by 8.3 amu^½ Å in mass-weighted distance. Any error in HSE06's gap passes into these energies. This capture is at the level (+2/+1), 4.37 eV above the valence-band top and 2.81 eV below the conduction-band bottom. That isn't among the levels above, since the state at a charge of +2 misses being stable by 0.08 eV where it comes nearest. In that state, with one unpaired electron and 62% of the atoms' spin on one B, it has 3 O at 1.47 to 1.50 Å.", "That near the conduction-band bottom, and at so high a charge, (−1/−2) may not lie in the gap at all, given the error of the correction for the cell's size.", "O₂ is taken as no richer than at 1000 K and 1 bar, and all else is at 0 K. With the Fermi level less than 2.35 eV above the valence-band top its energy is below zero, so it would form until it had pushed the Fermi level back.", "The size correction reaches 2.3 eV in the first supercell, so the energy at a charge of +3 and −3 is less sure. HSE06 often makes so wide a gap too narrow, by a few tenths of an eV or, in the widest, by over 2 eV, so levels may lie further from one edge or both than is given, and one just inside the true gap may be missed. The edges' error also passes into the formation energies of charged states, and of those with a shallow or localised carrier.", "The chemical potentials rest on energies at 0 K in r²SCAN, by our DFT code, of the elements, the host and any competing phases, each relaxed within its symmetry and searched for lower magnetic states in small cells. Those phases were picked from lists of known and predicted crystals by earlier calculations and learned potentials' estimates, so one may have been missed. Unmeasured cells that seem to be only the host with a little of the guest weren't counted."], "on HSE06": ["Our DFT code then relaxed the perfect cell and seven of the defect's structures in HSE06, on the same lattice. The perfect cell's atoms hardly moved. The valence-band top and the gap of 7.18 eV are HSE06's by our DFT code for the crystal's own cell, whose atoms were relaxed likewise, but on a k-mesh and with its symmetry kept. That hardly changed the gap.", "At each structure's end our DFT code searched for a lower electronic state, with the net spin free. The atoms were held in that search, so it can miss a state that is lower only once they have moved. For the states that count it found none more than 0.03 eV lower.", "With r²SCAN, VASP also relaxed the states that are stable or nearly so in a larger supercell, of 182 atoms whose images lie 12.8 Å apart, and corrected them likewise. That changed their energies by −0.11 eV at +3, 0.00 eV at +2, −0.07 eV at +1, +0.02 eV at 0, −0.02 eV at −1, −0.03 eV at −2 and +0.11 eV at −3. HSE06 wasn't run in that cell, and its energies at those charges are given the same changes. Any other charge takes the change of the nearest one that was repeated.", "As the Fermi level rises through the gap, the defect's charge goes from +3 to +1, then 0, then −1, then −2, then −3. (+3/+1) lies 4.52 eV above the valence-band top and 2.67 eV below the conduction-band bottom. It takes more than one electron at once (negative U), and there the charge +2 lies 0.10 eV higher. (+1/0) lies 5.28 eV above the valence-band top and 1.91 eV below the conduction-band bottom. (0/−1) lies 5.83 eV above the valence-band top and 1.36 eV below the conduction-band bottom. (−1/−2) lies 6.81 eV above the valence-band top and 0.37 eV below the conduction-band bottom. (−2/−3) lies 7.18 eV above the valence-band top and 0.00 eV below the conduction-band bottom.", "Counting from the valence-band top, the study from r²SCAN's energies, in the same gap, has (+3/+1) at 4.45 eV; (+1/0) at 5.28 eV; (0/−1) at 5.85 eV; (−1/−2) at 6.95 eV.", "At a charge of +3, it has 3 O at 1.36 to 1.42 Å, and one Mg atom has moved 1.2 Å away from it. At a charge of +1, it has 1 O at 1.22 Å, and one O atom has moved 1.1 Å away from it. At a charge of 0, with one unpaired electron and 43% of the atoms' spin on one B, it has 1 O at 1.31 Å, and one O atom has moved 0.9 Å away from it. At a charge of −1, with two unpaired electrons and 39% of the atoms' spin on one B, it has 1 O at 1.39 Å, and one O atom has moved 1.1 Å away from it. At a charge of −2, with one unpaired electron and 40% of the atoms' spin on one B, it has 1 O at 1.47 Å, and one O atom has moved 1.4 Å away from it.", "The defect's own relaxation in HSE06 gained 0.02 eV at +3, 0.02 eV at +2, 0.01 eV at +1, 0.02 eV at 0, 0.01 eV at −1, 0.01 eV at −2 and 0.01 eV at −3.", "The following capture's numbers are only for information, and aren't settled, since one of its two states isn't counted as stable. At a charge of +1 the defect can capture a hole from the valence-band top, which frees 4.42 eV. Its luminescence isn't settled, since in one parabola the forces would account for under half of the relaxation within the cell (as where a bond forms or breaks, or more rarely where one k-point sets the two states' unlike orientations apart in energy), so these numbers are only for information. The atoms then move, by 8.3 amu^½ Å in mass-weighted distance, and give 4.73 eV to phonons, which is more than that, so it gives off no light. Of that relaxation, 0.48 eV is the correction for the cell's size, mostly for the ions' polarisation beyond it. The motion and its forces are only those within the cell. Any error in HSE06's gap passes into these energies. So this capture's relaxation probably includes a step from one well to another, which one pair of parabolas doesn't describe, and no phonon energy, Huang–Rhys factor, barrier or width is given. This capture is at the level (+2/+1), 4.42 eV above the valence-band top and 2.77 eV below the conduction-band bottom. That isn't among the levels above, since the state at a charge of +2 misses being stable by 0.10 eV where it comes nearest. In that state, with one unpaired electron and 45% of the atoms' spin on one B, it has 3 O at 1.46 to 1.49 Å.", "That near the conduction-band bottom, and at so high a charge, (−2/−3) may not lie in the gap at all, given the error of the correction for the cell's size.", "HSE06 often makes so wide a gap too narrow, by a few tenths of an eV or, in the widest, by over 2 eV, so levels may lie further from one edge or both than is given, and one just inside the true gap may be missed.", "At a charge of −3 it has in effect taken one O's site in the first supercell, so the atom without a site is the host's."], "on DD-RSH-CAM": ["Our DFT code then relaxed the perfect cell and seven of the defect's structures in DD-RSH-CAM, on the same lattice. The perfect cell's atoms moved by up to 0.01 Å, which gained 0.05 eV, and the defect's structures were given the same moves beforehand. The valence-band top and the gap of 9.24 eV are DD-RSH-CAM's by our DFT code for the crystal's own cell, whose atoms were relaxed likewise, but on a k-mesh and with its symmetry kept. That narrowed the gap by 0.02 eV. DD-RSH-CAM's share of exact exchange falls from 100% at short range to 34% at long range, which is the inverse of the crystal's electronic permittivity, and is half way between at 0.3 Å.", "At each structure's end our DFT code searched for a lower electronic state, with the net spin free. The atoms were held in that search, so it can miss a state that is lower only once they have moved. For the states that count it found none more than 0.03 eV lower.", "With r²SCAN, VASP also relaxed the states that are stable or nearly so in a larger supercell, of 182 atoms whose images lie 12.8 Å apart, and corrected them likewise. That changed their energies by −0.11 eV at +3, 0.00 eV at +2, −0.07 eV at +1, +0.02 eV at 0, −0.02 eV at −1, −0.03 eV at −2 and +0.11 eV at −3. DD-RSH-CAM wasn't run in that cell, and its energies at those charges are given the same changes. Any other charge takes the change of the nearest one that was repeated.", "As the Fermi level rises through the gap, the defect's charge goes from +3 to +1, then 0, then −1, then −2, then −3. (+3/+1) lies 6.09 eV above the valence-band top and 3.15 eV below the conduction-band bottom. It takes more than one electron at once, but there the charge +2 lies 0.05 eV higher, so near that a negative U isn't shown. (+1/0) lies 6.71 eV above the valence-band top and 2.52 eV below the conduction-band bottom. (0/−1) lies 7.28 eV above the valence-band top and 1.95 eV below the conduction-band bottom. (−1/−2) lies 8.37 eV above the valence-band top and 0.87 eV below the conduction-band bottom. (−2/−3) lies 8.65 eV above the valence-band top and 0.59 eV below the conduction-band bottom.", "Counting from the valence-band top, the study from r²SCAN's energies, in HSE06's gap of 7.2 eV, has (+3/+1) at 4.45 eV; (+1/0) at 5.28 eV; (0/−1) at 5.85 eV; (−1/−2) at 6.95 eV. That puts (+3/+1) 2.73 eV, (+1/0) 1.91 eV, (0/−1) 1.33 eV and (−1/−2) 0.23 eV below HSE06's conduction-band bottom.", "At a charge of +3, it has 3 O at 1.35 to 1.40 Å, and one Mg atom has moved 1.2 Å away from it. At a charge of +1, it has 1 O at 1.20 Å, and one O atom has moved 1.1 Å away from it. At a charge of 0, with one unpaired electron and 43% of the atoms' spin on one B, it has 1 O at 1.29 Å, and one O atom has moved 0.9 Å away from it. At a charge of −1, with two unpaired electrons and 40% of the atoms' spin on one B, it has 1 O at 1.37 Å, and one O atom has moved 1.1 Å away from it. At a charge of −2, with one unpaired electron and 41% of the atoms' spin on one B, it has 1 O at 1.46 Å, and one O atom has moved 1.4 Å away from it.", "The defect's own relaxation in DD-RSH-CAM gained 0.08 eV at +3, 0.08 eV at +2, 0.05 eV at +1, 0.07 eV at 0, 0.05 eV at −1, 0.03 eV at −2 and 0.04 eV at −3.", "The following capture's numbers are only for information, and aren't settled, since one of its two states isn't counted as stable. At a charge of +1 the defect can capture a hole from the valence-band top, which frees 6.03 eV. Its luminescence isn't settled, since in one parabola the forces would account for under half of the relaxation within the cell (as where a bond forms or breaks, or more rarely where one k-point sets the two states' unlike orientations apart in energy), so these numbers are only for information. The atoms then move, by 8.2 amu^½ Å in mass-weighted distance, and give 5.37 eV to phonons, so the emission peaks at 0.66 eV. Of that relaxation, 0.54 eV is the correction for the cell's size, mostly for the ions' polarisation beyond it. The motion and its forces are only those within the cell. Any error in DD-RSH-CAM's gap passes into these energies. So this capture's relaxation probably includes a step from one well to another, which one pair of parabolas doesn't describe, and no phonon energy, Huang–Rhys factor, barrier or width is given. This capture is at the level (+2/+1), 6.03 eV above the valence-band top and 3.20 eV below the conduction-band bottom. That isn't among the levels above, since the state at a charge of +2 misses being stable by 0.05 eV where it comes nearest. In that state, with one unpaired electron and 45% of the atoms' spin on one B, it has 3 O at 1.44 to 1.47 Å.", "In our tests on oxides of Zn, Cd or main-group metals, DD-RSH-CAM's gap was usually wider than the measured one, in nine of them by 0.7 eV on average. So this gap may be too wide, and levels may lie nearer one edge or both than is given.", "At a charge of −3 it has in effect taken one O's site in the first supercell, so the atom without a site is the host's."]}, "run_times": ["HSE06 single point, with a search for lower states, in our DFT code, 2 runs (84 to 85 atoms): 163 to 257 s each on 8 vCPUs (AMD EPYC).", "HSE06 relaxation, with a search for lower states, in our DFT code, 9 runs (84 to 85 atoms): 75 to 1,896 s each on 8 vCPUs (AMD EPYC, Intel Xeon).", "HSE06 band edges of the host in our DFT code (14 atoms): 12 s on 16 vCPUs (AMD EPYC).", "HSE06 relaxation of the host's own cell in our DFT code (14 atoms): 20 s on 8 vCPUs (AMD EPYC).", "HSE06 band edges of the host in our DFT code (14 atoms): 80 s on 8 vCPUs (Intel Xeon).", "DD-RSH-CAM single point, with a search for lower states, in our DFT code, 2 runs (84 to 85 atoms): 335 to 479 s each on 8 vCPUs (AMD EPYC).", "DD-RSH-CAM relaxation, with a search for lower states, in our DFT code, 9 runs (84 to 85 atoms): 305 to 1,285 s each on 8 vCPUs (AMD EPYC).", "DD-RSH-CAM band edges of the host in our DFT code (14 atoms): 18 s on 16 vCPUs (AMD EPYC).", "DD-RSH-CAM relaxation of the host's own cell in our DFT code (14 atoms): 108 s on 8 vCPUs (Intel Xeon).", "DD-RSH-CAM band edges of the host in our DFT code (14 atoms): 52 s on 8 vCPUs (AMD EPYC).", "HSE06 single point of a reference in our DFT code (12 atoms): 20 s on 8 vCPUs (AMD EPYC).", "r²SCAN single point, with a search for lower states, in our DFT code, 6 runs (84 to 85 atoms): 34 to 120 s each on 8 vCPUs (AMD EPYC, Intel Xeon).", "r²SCAN single point of a reference in our DFT code (12 atoms): 4 s on 8 vCPUs (AMD EPYC).", "G₀W₀ of the host in our DFT code (14 atoms): 7 s on 16 vCPUs (AMD EPYC).", "G₀W₀ of a doped supercell in our DFT code, 2 runs (85 atoms): 79 to 177 s each on 16 vCPUs (Intel Xeon)."]}